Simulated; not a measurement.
{"formula": "Sr6TaO8", "space_group": "Fm-3m", "property": "surface energy and work function", "of": {"face": "(1 1 0)", "termination": "half a plane of Sr, with 2 O at 0.38 Å beneath it as cut"}, "method": {"name": "r²SCAN on a slab", "program": "dft", "known_error": "In our r²SCAN tests on four faces of Fe and Ni, work functions were 0.25 to 1.0 eV too low, and Fe's mean surface energy matched measurement; other magnets' are untested."}, "notes": ["The slab was started in the crystal's magnetic order, and no other was tried at the face.", "The surface stress is rough: in our test on one face of a metal, it went from 0.8 to 1.9 N/m with the mesh and the thickness.", "The cut leaves half of one plane on each side, and a face that ends in a whole plane can have very different values.", "The cut breaks 21.8 Sr–O (2.55 to 2.60 Å) bonds per nm², for the two new faces together.", "The slab is bare and stoichiometric. A learned potential (PET-OMat) chose its cut and starting positions, from which r²SCAN relaxed it. A reconstruction may have been missed, and no other thickness was tried.", "The values leave out spin–orbit coupling.", "The remaining notes are on the crystal's structure and ground state.", "Without a U, r²SCAN can turn an insulating oxide or halide with moments into a metal.", "r²SCAN can give a metal moments that are too large, or that the real one lacks, and can choose the wrong order."], "caution": "Some of these results are doubtful; see the notes after them.", "values": {"surface_energy_J_per_m2": 0.62, "work_function_eV": 2.32, "tensile_surface_stress_averaged_over_directions_N_per_m": 0.9, "outer_atoms_move_out_from_slab_middle_A": {"Sr": -0.23}}, "structure": {"cell": {"a": 10.187}, "sites": [["Sr", "24d", 0, 0.25, 0.25], ["Ta", "4a", 0, 0, 0], ["O", "8c", 0.25, 0.25, 0.25], ["O", "24e", 0.1972, 0, 0]], "relaxed_in": "r²SCAN", "starting_structure": "a calculated one from the Alexandria database", "slab": {"atoms": 45, "thickness_A": 10.8, "surface_cell": {"a": 7.2, "b": 10.19, "gamma": 90.0}}}, "ground_state": {"method": "r²SCAN", "program": "dft", "energy_above_hull_meV_per_atom": 63, "magnetic_order": "ferromagnetic", "kind_of_order_is_decided_in_this_method": false}, "notes_on_the_results": {"notes": ["Those differ slightly, which adds to the error of any difference between the runs, and can by itself fail a check.", "The remaining notes are on the crystal's structure and ground state.", "The magnetic order is undecided, since a rougher run with opposed spins, which are slight within the atomic spheres, ended near or below parallel spins and wasn't followed up.", "The ground state's Fermi level lies about 1.1 eV above a gap of about 3.3 eV, with 1 electron between them for every 15 atoms."]}, "run_times": {"this_property": ["The learned potential PET-OMat, first guess at the structure, which DFT may not use (15 atoms): 8 s on 4 vCPUs (Intel Xeon).", "The learned potential PET-OMat, screening and relaxations of candidate slabs, 4 runs: from 63 s (at most 96 atoms, 1 face) to 4.3 min (at most 96 atoms, 8 faces) on 16 vCPUs (AMD EPYC), summing to 9.1 min.", "r²SCAN relaxation in a fixed cell (45 atoms, 25 k-points, spin-polarised, cell with vacuum, 7 steps): 23 min on 16 vCPUs (Intel Xeon).", "r²SCAN single point (45 atoms, 64 k-points, spin-polarised, cell with vacuum): 24 min on 16 vCPUs (Intel Xeon).", "r²SCAN single point, 7 runs (spin-polarised): from 92 s (30 atoms, 416 k-points) to 13 min (90 atoms, 32 k-points, cell with vacuum) on 16 vCPUs, summing to 26 min.", "r²SCAN relaxation in a fixed cell, 3 runs (spin-polarised, cell with vacuum): from 3.8 min (60 atoms, 15 k-points, 6 steps) to 21 min (90 atoms, 15 k-points, 8 steps) on 16 vCPUs, summing to 29 min.", "r²SCAN single point with band energies (60 atoms, 40 k-points, bands at 14 k-points, spin-polarised, cell with vacuum): 7.2 min on 16 vCPUs (Intel Xeon).", "Together these used 32 vCPU-hours.", "These runs were for 4 cuts of its faces together."]}}